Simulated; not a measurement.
{"case": "La in place of Co at the interface of CoSi₂(001) on Si₀.₅Ge₀.₅(001)", "method": "The results below are calculated by density functional theory, and not measured. Each follows the name of its functional. The learned potential PET-MAD relaxed 161 starting structures. From its lowest and undistorted sites, r²SCAN in our DFT code (PAW, 500 eV, Gaussian smearing of 0.1 eV) relaxed 14 to 0.02 eV/Å on a shifted 3×3 k-mesh, and gave the listed sites' values on 5×5. The slab has a dipole correction. Its two ends are held, at the distance that PET-MAD's relaxation or else the clean cell gave, unless r²SCAN's stress across it was over 0.3 GPa and so reset that. HSE06, also in our DFT code, ran on the whole cell at r²SCAN's structures. Its value is its difference from r²SCAN on 3×3, added to r²SCAN's. Taking that on 2×2 instead moves the energies and shifts that are given by up to 0.04 eV. For 3 of HSE06's sites our DFT code warned that a state with a gap or unpaired electrons might lie lower, which wasn't pursued. Band edges are the bulk crystal's in the same functional, placed in the cell by the potential at its atoms. For the lower density, only each region's lowest site, and any undistorted rival of a distorted one, were relaxed again by r²SCAN in a wider cell, with spin where they had it and values on 3×3. The meshes leave a change of under about 0.03 eV between the densities unresolved. A site has spin only where a moment is given. Nothing has spin–orbit coupling.", "check_against_measurements": "This method failed its check against measurements: r²SCAN missed 14 segregation and partition energies at silicides and germanides by 0.46 eV (root mean square), against 0.28 eV for guessing zero, though nearly all of those rest on one study each and about half weren't at equilibrium. Its shifts at the lowest site missed 22 measured changes in the effective barrier, mostly at unknown densities of dopant, by 0.26 eV, against 0.29 eV for guessing no change, and had the right sign for only 11 of the 15 that were 0.1 eV or more. No measurement tested the segregation energy from the semiconductor's interior, which site is lowest, the barriers themselves, or any value in HSE06 or at the lower density.", "numerical_checks": "In 24 cases at contacts, r²SCAN single points in VASP came within 0.08 eV of our DFT code's for one segregation energy each and any shift, and a finer k-mesh moved those by up to 0.04 eV. A longer search found no lower site for that energy but for a form of Se in Si that only a dense sheet can take. A slab thinner by a fifth moved four dopants' energies at one contact by up to 0.07 eV from the semiconductor's interior and 0.13 eV from the metal's.", "limits": "This is one ordered interface at 0 K, with one dopant atom in each cell. It has no steps, dislocations, vacancies, clusters or second phases, which can dominate a real sample, and nothing tests whether so much of the dopant would dissolve.", "interface": "Calculated figures here are r²SCAN's, unless another method is named. CoSi₂ (fluorite type, space group Fm-3m, with a = 5.32 Å before straining) is laid with its (001) face on Si₀.₅Ge₀.₅(001), and its [1 0 0] direction along the semiconductor's [1 0 0]. The semiconductor has r²SCAN's own lattice, and the contact is strained to fit it, by +4.4% both along that direction and across it. That leaves it under a mean tension of 6.9 GPa, which a relaxed film lacks. That stress lowers a dopant's energy inside the contact by about 0.21 eV for each 5 Å³ that it adds, and does the opposite for one that shrinks the crystal. The SiGe is an ordered stand-in for the random alloy, in which every atom has two Si and two Ge neighbours. The Si₀.₅Ge₀.₅ ends in a plane of 2 Si and 2 Ge. The next plane has 2 Si, and the one over it 8 Si. At the interface, 2 Si lie off the contact's own sites, and are counted with it. The bonds from the semiconductor to the contact, up to 1.2 times the sum of the covalent radii, are 4 Si–Si of 2.29 to 2.39 Å and 4 Ge–Si of 2.34 to 2.42 Å. The slab has 29 Å of the semiconductor under 14 Å of the contact. The contact's far face is held on the strained crystal's sites, and is bare. Hydrogen closes every bond of the semiconductor's far face. The learned potential PET-MAD searched over where each crystal ends and how the two lie, with single atoms of Co and Si added or removed, and r²SCAN relaxed 10 of its lowest structures. The lowest of those was taken. Short anneals with that potential then found no lower arrangement of the same atoms. The search may have missed a lower structure, and kept only abrupt ones, so any mixing or further reaction of the two crystals is left out. The structure wasn't compared with a measured one.", "definitions": "The segregation energy is that of the cell with La on the lowest site found at the interface, less that with it on the lowest found in one side's interior, both in place of Co. It is negative where the dopant prefers the interface, which reaches from about 3.9 Å under the boundary to 3.8 Å over it. The boundary is the height at which Si₀.₅Ge₀.₅, below, meets CoSi₂. The energies in sites count from that lowest site at the interface. Every cell is neutral and has one dopant, so in an interior too the dopants form a sheet. Its carriers can pass to the other side, 1 to 2 nm away, so that reference isn't a bulk crystal's at a set Fermi level. The shift is the doped cell's barrier for electrons less the clean cell's, from the electrostatic potential at the deep atoms of each side, so that it includes any band bending in the first 1 to 2 nm. The barrier for holes changes by as much the other way. A barrier lies between the Fermi level and a band edge of bulk Si₀.₅Ge₀.₅, and is negative where the Fermi level is in that band. La was also tried in place of Ge or Si or as an interstitial, with DFT only where the potential put that near the lowest. Sites that replace different atoms are compared at the chemical potentials that the crystals Si, Ge and CoSi₂ set.", "warnings": ["In r²SCAN the fit leaves CoSi₂ under a mean tension of 6.9 GPa, which can move a misfitting dopant's energy there by tenths of an eV from a relaxed film's.", "Some of these results are doubtful; see the notes after them."], "dopant_density_in_1e14_per_cm2": 1.62, "segregation_energy_eV": {"from the interior of CoSi₂": {"r2SCAN": -2.98, "HSE06": -2.56}}, "electron_barrier_shift_eV": {"r2SCAN": -0.07, "HSE06": -0.12}, "lowest_site_at_the_interface": {"relaxed_in": "r2SCAN", "place": "the interface", "sort": "in place of Co", "height_over_the_boundary_A": 2.2, "neighbours": "11 Si at 2.94 to 3.59 Å and 2 Co at 3.42 to 3.43 Å", "replaces_atom": 95, "moved_off_that_site_A": 1.5, "largest_move_of_another_atom_A": 2.4}, "barriers_eV": {"r2SCAN": {"clean": {"for electrons": 0.4, "for holes": 0.2}, "doped": {"for electrons": 0.33, "for holes": 0.27}}, "HSE06": {"clean": {"for electrons": 0.59, "for holes": 0.34}, "doped": {"for electrons": 0.47, "for holes": 0.46}}}, "at_a_lower_density_in_r2SCAN": {"dopant_density_in_1e14_per_cm2": 0.81, "segregation_energy_eV": {"from the interior of CoSi₂": -1.34}, "electron_barrier_shift_eV": -0.02, "neighbours_at_the_interface": "10 Si at 2.95 to 3.43 Å and 2 Co at 3.30 to 3.67 Å"}, "over_all_sorts_of_site_in_r2SCAN": {"lowest_sort": {"at the interface": "in place of Ge", "inside CoSi₂": "in place of Si"}, "segregation_energy_eV": {"from the interior of CoSi₂": -4.0}, "electron_barrier_shift_eV": -0.22}, "sites": [{"relaxed_in": "r2SCAN", "place": "the interface", "sort": "in place of Ge", "height_over_the_boundary_A": -0.6, "neighbours": "3 Ge at 2.94 to 3.20 Å and 9 Si at 3.06 to 3.25 Å", "replaces_atom": 84, "moved_off_that_site_A": 1.6, "largest_move_of_another_atom_A": 1.2, "counts_as_the_interface": true, "energy_eV": {"r2SCAN": -1.14, "HSE06": -1.37}, "electron_barrier_shift_eV": {"r2SCAN": -0.22, "HSE06": -0.31}}, {"relaxed_in": "r2SCAN", "place": "the interface", "sort": "in place of Co", "height_over_the_boundary_A": 2.2, "neighbours": "11 Si at 2.94 to 3.59 Å and 2 Co at 3.42 to 3.43 Å", "replaces_atom": 95, "moved_off_that_site_A": 1.5, "largest_move_of_another_atom_A": 2.4, "counts_as_the_interface": true, "energy_eV": {"r2SCAN": 0.0, "HSE06": 0.0}, "electron_barrier_shift_eV": {"r2SCAN": -0.07, "HSE06": -0.12}}, {"relaxed_in": "r2SCAN", "place": "the third atomic layer of CoSi₂", "sort": "in place of Co", "height_over_the_boundary_A": 3.9, "neighbours": "8 Si at 2.72 to 3.24 Å and 5 Co at 3.31 to 3.59 Å", "replaces_atom": 95, "moved_off_that_site_A": 0.8, "largest_move_of_another_atom_A": 0.9, "counts_as_the_interface": true, "energy_eV": {"r2SCAN": 2.96}, "electron_barrier_shift_eV": {"r2SCAN": -0.1}}, {"relaxed_in": "r2SCAN", "place": "the interior of CoSi₂", "sort": "in place of Co", "height_over_the_boundary_A": 8.9, "neighbours": "8 Si at 2.68 to 3.10 Å and 6 Co at 3.25 to 3.74 Å", "replaces_atom": 131, "moved_off_that_site_A": 0.8, "largest_move_of_another_atom_A": 0.8, "counts_as_the_interface": false, "energy_eV": {"r2SCAN": 2.99}}, {"relaxed_in": "r2SCAN", "place": "the interior of CoSi₂", "sort": "in place of Co", "height_over_the_boundary_A": 9.0, "neighbours": "8 Si at 2.71 to 3.04 Å and 4 Co at 3.37 to 3.41 Å", "replaces_atom": 131, "moved_off_that_site_A": 0.7, "largest_move_of_another_atom_A": 0.7, "counts_as_the_interface": false, "energy_eV": {"r2SCAN": 2.98, "HSE06": 2.56}}, {"relaxed_in": "r2SCAN", "place": "the interior of CoSi₂", "sort": "in place of Si", "height_over_the_boundary_A": 9.6, "neighbours": "4 Co at 2.45 to 2.59 Å and 6 Si at 2.82 to 3.00 Å", "replaces_atom": 135, "counts_as_the_interface": false, "energy_eV": {"r2SCAN": 2.86}}], "change_in_an_electrons_potential_energy": {"about": "In r²SCAN, with the dopant on that lowest site: the median over the other atoms in slices of 4 Å, against the deep atoms of Si₀.₅Ge₀.₅.", "height_over_the_boundary_A": [-29, -25, -22, -19, -14, -10, -6, -2, 2, 6, 10, 13], "eV": [0.0, 0.0, 0.0, 0.0, 0.0, 0.0, -0.01, -0.07, -0.04, 0.02, 0.06, 0.07]}, "structures": {"about": "Cartesian positions in Å, both relaxed in r²SCAN. The doped one has the lowest site at the interface, and began from PET-MAD's relaxed structure. Atoms count from 1.", "cell": [[5.5488, 5.5488, 0.0], [-5.5488, 5.5488, 0.0], [0.0, 0.0, 58.5218]], "boundary_z": 37.38, "held_atoms": [1, 2, 3, 5, 17, 18, 19, 21, 33, 34, 35, 36, 37, 38, 39, 40, 140, 141, 142, 148, 149, 150, 156, 157, 158, 164, 165, 166], "clean": ["Si -1.168 4.295 7.867", "Ge 1.553 7.168 7.828", "Si -0.082 8.240 9.183", "Si -1.411 6.861 10.554", "Ge -2.792 5.506 9.125", "Ge 1.311 9.671 10.528", "Si 5.502 5.513 11.938", "Si -1.378 9.678 13.321", "Ge -2.764 8.304 11.919", "Ge 1.336 1.368 13.312", "Si -0.050 2.745 14.710", "Si 4.167 6.909 16.096", "Ge 2.784 5.526 14.701", "Ge 1.335 4.140 16.093", "Si -0.050 5.525 17.485", "Ge 2.783 8.302 17.483", "Si -1.167 9.845 7.867", "Ge 1.554 1.619 7.828", "Si -0.081 2.692 9.183", "Si 4.139 6.861 10.554", "Ge 2.757 5.506 9.125", "Ge 1.312 4.122 10.528", "Si -0.046 5.514 11.938", "Si -1.378 4.130 13.321", "Ge 2.785 8.304 11.919", "Ge 1.336 6.917 13.312", "Si -0.050 8.294 14.710", "Si -1.382 6.909 16.096", "Ge -2.765 5.526 14.701", "Ge 1.335 9.689 16.093", "Si 5.499 5.525 17.485", "Ge -2.765 8.302 17.483", "H -0.083 5.286 7.658", "H -1.570 3.881 6.498", "H 1.099 6.715 6.441", "H 2.569 8.284 7.572", "H -1.569 9.432 6.498", "H -0.082 10.836 7.658", "H 2.572 2.734 7.573", "H 1.099 1.168 6.441", "Si -1.381 4.140 18.874", "Ge 1.334 6.916 18.873", "Si -0.050 8.304 20.263", "Si -1.382 6.918 21.651", "Ge -2.766 5.530 20.262", "Ge 1.334 9.693 21.653", "Si 5.498 5.534 23.042", "Si -1.382 9.697 24.431", "Ge -2.765 8.307 23.041", "Ge 1.333 1.373 24.431", "Si -0.049 2.764 25.820", "Si 4.166 6.925 27.204", "Ge 2.780 5.534 25.820", "Ge 1.334 4.151 27.216", "Si -0.056 5.545 28.598", "Ge -2.761 2.760 28.600", "Si -1.381 9.689 18.874", "Ge 1.334 1.367 18.873", "Si -0.050 2.755 20.263", "Si 4.167 6.918 21.652", "Ge 2.783 5.530 20.262", "Ge 1.334 4.145 21.653", "Si -0.051 5.534 23.042", "Si -1.382 4.148 24.431", "Ge 2.784 8.307 23.041", "Ge 1.333 6.922 24.431", "Si -0.049 8.313 25.820", "Si -1.383 6.925 27.204", "Ge -2.768 5.534 25.820", "Ge 1.334 9.699 27.216", "Si 5.493 5.545 28.598", "Ge -2.761 8.309 28.600", "Si -1.382 4.156 29.988", "Ge 1.332 6.929 29.989", "Si -0.039 8.332 31.377", "Si -1.385 6.933 32.724", "Ge -2.782 5.529 31.378", "Ge 1.334 9.704 32.811", "Si 5.463 5.586 34.149", "Si 4.172 4.173 35.545", "Ge -2.724 8.289 34.161", "Ge 1.326 1.393 35.547", "Si 0.040 2.882 36.912", "Ge 2.626 5.392 36.900", "Si -3.279 5.077 39.275", "Si 5.376 5.679 39.401", "Co 1.346 6.929 40.480", "Si 2.763 8.290 41.833", "Si -0.056 8.303 41.805", "Co 1.348 4.157 43.040", "Si 2.729 5.538 44.360", "Si -0.033 5.538 44.366", "Si 0.428 8.790 39.238", "Si -2.690 8.188 39.405", "Co -1.428 4.158 40.479", "Si -0.069 5.572 41.832", "Si -2.796 5.562 41.812", "Co 4.122 6.932 43.100", "Si -0.033 2.777 44.358", "Si 2.729 8.325 44.367", "Si -1.434 6.941 37.823", "Si -1.382 9.705 29.988", "Ge 1.332 1.381 29.989", "Si -0.039 2.783 31.377", "Si -1.385 1.384 32.724", "Ge 2.767 5.529 31.377", "Ge 1.334 4.155 32.811", "Si -0.085 5.586 34.149", "Si -1.376 4.173 35.545", "Ge -2.724 2.740 34.161", "Ge 1.327 6.942 35.547", "Si 0.040 8.430 36.912", "Ge -2.923 5.392 36.900", "Si 2.270 5.076 39.275", "Si -0.173 5.679 39.401", "Co 1.346 1.380 40.480", "Si -2.786 8.290 41.833", "Si -0.056 2.754 41.805", "Co 1.348 9.706 43.040", "Si -2.820 5.538 44.360", "Si 5.515 5.538 44.366", "Si 0.428 3.241 39.238", "Si 2.859 8.188 39.405", "Co 4.121 4.158 40.479", "Si 5.480 5.572 41.832", "Si 2.753 5.562 41.812", "Co -1.427 6.932 43.100", "Si -0.033 8.325 44.358", "Si 2.729 2.776 44.367", "Si 4.115 6.941 37.823", "Co -1.427 4.157 45.639", "Co 1.348 1.383 45.639", "Co 1.348 6.932 45.639", "Co 4.122 4.157 45.639", "Si -0.037 5.542 46.917", "Si -2.815 5.543 46.927", "Co 4.122 6.932 48.193", "Si -0.040 2.770 49.479", "Si 2.735 8.318 49.486", "Co 4.122 4.157 50.751", "Si 5.509 5.544 52.022", "Si 2.734 5.544 52.022", "Si 2.732 2.773 46.917", "Si -0.038 2.771 46.927", "Co 1.347 9.706 48.196", "Si -2.814 5.545 49.479", "Si 5.508 5.545 49.486", "Co 1.347 6.932 50.751", "Si 2.735 8.318 52.022", "Si -0.041 8.318 52.022", "Si 2.732 8.321 46.917", "Si -0.038 8.320 46.927", "Co 1.347 4.157 48.196", "Si 2.735 5.545 49.479", "Si -0.041 5.545 49.486", "Co 1.347 1.383 50.751", "Si 2.735 2.769 52.022", "Si -0.041 2.770 52.022", "Si 5.511 5.542 46.917", "Si 2.733 5.543 46.927", "Co -1.427 6.932 48.193", "Si -0.040 8.319 49.479", "Si 2.735 2.769 49.486", "Co -1.427 4.157 50.751", "Si -0.040 5.544 52.022", "Si -2.815 5.544 52.022"], "doped": ["Si -1.168 4.295 7.108", "Ge 1.553 7.168 7.068", "Si -0.082 8.240 8.423", "Si -1.409 6.856 9.795", "Ge -2.792 5.506 8.366", "Ge 1.313 9.666 9.769", "Si 5.499 5.503 11.178", "Si -1.381 9.664 12.562", "Ge -2.767 8.294 11.159", "Ge 1.334 1.354 12.552", "Si -0.055 2.727 13.950", "Si 4.163 6.886 15.337", "Ge 2.778 5.507 13.942", "Ge 1.330 4.117 15.334", "Si -0.058 5.498 16.726", "Ge 2.775 8.274 16.723", "Si -1.167 9.845 7.108", "Ge 1.554 1.619 7.069", "Si -0.081 2.692 8.424", "Si 4.140 6.856 9.795", "Ge 2.757 5.507 8.365", "Ge 1.314 4.118 9.769", "Si -0.049 5.503 11.178", "Si -1.381 4.116 12.562", "Ge 2.782 8.294 11.159", "Ge 1.334 6.903 12.553", "Si -0.055 8.276 13.950", "Si -1.386 6.887 15.337", "Ge -2.771 5.507 13.942", "Ge 1.330 9.666 15.333", "Si 5.491 5.498 16.726", "Ge -2.774 8.274 16.724", "H -0.083 5.286 6.899", "H -1.570 3.881 5.739", "H 1.099 6.715 5.682", "H 2.569 8.284 6.813", "H -1.569 9.432 5.739", "H -0.082 10.836 6.899", "H 2.572 2.734 6.814", "H 1.099 1.168 5.682", "Si -1.389 4.109 18.114", "Ge 1.327 6.885 18.114", "Si -0.060 8.268 19.505", "Si -1.392 6.878 20.892", "Ge -2.776 5.493 19.502", "Ge 1.325 9.654 20.893", "Si 5.486 5.490 22.282", "Si -1.395 9.647 23.667", "Ge -2.780 8.262 22.280", "Ge 1.321 1.326 23.673", "Si -0.066 2.710 25.064", "Si 4.151 6.863 26.447", "Ge 2.768 5.479 25.058", "Ge 1.321 4.096 26.454", "Si -0.068 5.485 27.838", "Ge -2.789 2.695 27.831", "Si -1.389 9.658 18.115", "Ge 1.327 1.336 18.114", "Si -0.061 2.720 19.504", "Si 4.157 6.880 20.893", "Ge 2.773 5.494 19.503", "Ge 1.324 4.105 20.892", "Si -0.063 5.489 22.283", "Si -1.394 4.100 23.674", "Ge 2.770 8.263 22.284", "Ge 1.321 6.874 23.673", "Si -0.068 8.261 25.059", "Si -1.397 6.873 26.451", "Ge -2.781 5.485 25.063", "Ge 1.317 9.644 26.450", "Si 5.481 5.480 27.842", "Ge -2.783 8.254 27.847", "Si -1.402 4.082 29.206", "Ge 1.314 6.868 29.238", "Si -0.074 8.252 30.634", "Si -1.407 6.824 31.987", "Ge -2.787 5.447 30.601", "Ge 1.316 9.641 32.029", "Si 5.470 5.504 33.394", "Si 4.146 4.027 34.666", "Ge -2.816 8.186 33.358", "Ge 1.297 1.313 34.849", "Si -0.127 2.710 36.260", "Ge 2.686 5.272 36.070", "Si -2.924 5.651 39.350", "Si 5.594 5.597 39.112", "Co 1.399 6.908 40.580", "Si 2.489 8.356 41.947", "Si -0.095 8.300 41.852", "Co 1.486 4.190 43.109", "Si 2.786 5.650 44.363", "Si -0.002 5.530 44.361", "Si 0.308 8.429 39.422", "Si -2.847 8.307 39.155", "La -1.423 3.104 39.460", "Si 0.018 5.470 41.748", "Si -2.910 5.457 41.813", "Co 4.120 7.101 43.000", "Si 0.002 2.832 44.378", "Si 2.699 8.375 44.402", "Si -1.394 7.017 37.636", "Si -1.396 9.640 29.234", "Ge 1.315 1.316 29.237", "Si -0.077 2.717 30.612", "Si -1.404 1.334 32.004", "Ge 2.769 5.478 30.623", "Ge 1.314 4.092 32.008", "Si -0.059 5.487 33.409", "Si -1.380 4.092 34.787", "Ge -2.786 2.698 33.427", "Ge 1.295 6.886 34.838", "Si -0.055 8.387 36.192", "Ge -2.720 5.491 36.201", "Si 2.799 5.690 39.340", "Si 0.118 5.742 39.107", "Co 1.350 1.404 40.520", "Si -2.747 8.325 41.764", "Si 0.201 2.788 41.903", "Co 1.196 9.743 43.161", "Si -2.847 5.537 44.378", "Si 5.442 5.672 44.361", "Si 1.322 4.067 37.696", "Si 1.396 9.694 37.656", "Co 4.203 4.148 40.348", "Si 5.478 5.593 41.799", "Si 2.834 5.532 41.828", "Co -1.435 6.797 42.996", "Si -0.108 8.241 44.376", "Si 2.786 2.712 44.347", "Si 4.174 6.533 37.428", "Co -1.424 4.176 45.647", "Co 1.348 1.411 45.649", "Co 1.344 6.950 45.651", "Co 4.122 4.179 45.607", "Si -0.041 5.564 46.922", "Si -2.816 5.564 46.922", "Co 4.122 6.946 48.195", "Si -0.034 2.779 49.482", "Si 2.729 8.327 49.481", "Co 4.122 4.157 50.751", "Si 5.509 5.544 52.022", "Si 2.734 5.544 52.022", "Si 2.752 2.790 46.923", "Si -0.037 2.789 46.927", "Co 1.339 9.716 48.189", "Si -2.810 5.549 49.482", "Si 5.503 5.553 49.480", "Co 1.347 6.932 50.751", "Si 2.735 8.318 52.022", "Si -0.041 8.318 52.022", "Si 2.736 8.333 46.933", "Si -0.062 8.333 46.922", "Co 1.354 4.169 48.189", "Si 2.738 5.552 49.482", "Si -0.045 5.550 49.480", "Co 1.347 1.383 50.751", "Si 2.735 2.769 52.022", "Si -0.041 2.770 52.022", "Si 5.502 5.562 46.924", "Si 2.743 5.558 46.918", "Co -1.430 6.944 48.200", "Si -0.040 8.323 49.483", "Si 2.730 2.778 49.481", "Co -1.427 4.157 50.751", "Si -0.040 5.544 52.022", "Si -2.815 5.544 52.022"]}, "notes_on_the_results": {"warnings": ["At the interface r²SCAN puts La 1.14 eV lower in place of Ge, so the main values aren't those of its lowest site.", "The cell is so narrow that on a main site, in r²SCAN, La presses one of its neighbours to 2.74 Å from one of its copy's, against 3.92 Å in the clean cell. So the results may be far from a lone dopant's.", "Inside CoSi₂, r²SCAN puts La 0.12 eV lower in place of Si, so the main value from there isn't counted from its lowest site.", "In r²SCAN the segregation energy from CoSi₂ changes by +1.64 eV at the lower density, so the main value isn't a lone dopant's."]}, "run_times": ["r²SCAN relaxation in our DFT code, 30 runs (166 atoms): 219 to 883 s each on 16 vCPUs (AMD EPYC).", "search of the dopant's sites with the learned potential PET-MAD (166 atoms): 690 s on 16 vCPUs (AMD EPYC).", "r²SCAN single point in our DFT code, 18 runs (2 to 166 atoms): 5 to 655 s each on 16 vCPUs (AMD EPYC).", "HSE06 single point in our DFT code, 8 runs (166 atoms): 175 to 496 s each on 32 vCPUs (AMD EPYC).", "HSE06 single point in our DFT code, 2 runs (2 atoms): 6 to 7 s each on 16 vCPUs (AMD EPYC).", "HSE06 single point in our DFT code (3 atoms): 28 s on 16 vCPUs (AMD EPYC).", "r²SCAN relaxation in our DFT code, 5 runs (332 atoms): 211 to 819 s each on 32 vCPUs (AMD EPYC).", "r²SCAN single point in our DFT code, 3 runs (332 atoms): 198 to 514 s each on 32 vCPUs (AMD EPYC).", "r²SCAN band edges of a bulk crystal in our DFT code, 2 runs (4 atoms): 8 to 9 s each on 16 vCPUs (AMD EPYC).", "HSE06 band edges of a bulk crystal in our DFT code (4 atoms): 20 s on 16 vCPUs (AMD EPYC)."]}